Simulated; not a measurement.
{"formula": "KOH", "space_group": "P2_1/c", "property": "electronic permittivity and Born charges", "method": {"name": "HSE06 perturbation theory, with the ions held, on the structure from r²SCAN", "program": "dft", "known_error": "In our tests of HSE06 on 19 crystals without moments, the electronic permittivity was typically 2% from the measured one, and at worst 35% too low, but no tested crystal was molecular or hydrogen-bonded."}, "notes": ["The indices and the reflectance, at normal incidence, hold well below the gap and above the vibrations, and the polarisability is by Clausius and Mossotti's relation. A single permittivity is a mean over directions, and the single index and the reflectance follow from the mean electronic permittivity. The principal indices are listed lowest first, and the birefringence is their spread.", "Tensors have x along a and y in the plane of a and b, and a Born tensor is that of the atom at its site's listed position, with a row for each direction of the field.", "The structure's stability wasn't tested in HSE06.", "The remaining notes are on the crystal's structure and ground state.", "The gap in r²SCAN is typically 20 to 30% too narrow, by our tests."], "values": {"electronic_permittivity": 2.3, "refractive_index": 1.52, "principal_refractive_indices": [1.507, 1.515, 1.523], "birefringence": 0.015, "reflectance_below_the_gap": 0.042, "electronic_polarisability_Å3_per_formula_unit": 2.93, "electronic_permittivity_tensor": [[2.29, 0, 0.01], [0, 2.32, 0], [0.01, 0, 2.28]], "born_charges_e": [{"site": "K", "mean": 1.14, "tensor": [[1.14, 0.01, 0], [0, 1.12, -0.02], [0, -0.02, 1.15]]}, {"site": "O", "mean": -1.51, "tensor": [[-1.52, 0.08, -0.05], [0.07, -1.6, 0.03], [-0.05, 0.03, -1.4]]}, {"site": "H", "mean": 0.37, "tensor": [[0.38, -0.15, 0.05], [-0.18, 0.48, -0.07], [0.05, -0.06, 0.26]]}]}, "measured": ["Measured on KOH (P21/m): refractive index 1.497 (at 589 nm, greatest principal value).", "Measured on KOH (P21/m): refractive index 1.492 (at 589 nm, middle principal value).", "Measured on KOH (orthorhombic): refractive index 1.497 (at 589 nm, greatest principal value)."], "structure": {"cell": {"a": 5.607, "b": 3.966, "c": 7.843, "beta": 110.81}, "sites": [["K", "4e", 0.2202, 0.2486, 0.4307], ["O", "4e", 0.2889, 0.7309, 0.1992], ["H", "4e", 0.4319, 0.6128, 0.733]], "relaxed_in": "r²SCAN", "starting_structure": "a measured one, of the deuterated compound, from the Crystallography Open Database"}, "ground_state": {"method": "r²SCAN", "program": "dft", "energy_above_hull_meV_per_atom": 0, "magnetic_order": "none"}, "run_times": {"this_property": ["HSE06 single point (12 atoms, 18 k-points): 8 s on 16 vCPUs (AMD EPYC).", "HSE06 DFPT permittivity and Born charges with their ground state (12 atoms, 18 k-points, further k-points of its own for the field's response): 28 s on 16 vCPUs (AMD EPYC).", "Together these used 9.6 vCPU-minutes."]}}